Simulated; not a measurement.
{"formula": "C4H12N4O6", "space_group": "C2/c", "property": "electric field gradients and quadrupole couplings", "method": {"name": "r²SCAN+rVV10", "program": "dft", "known_error": "In our tests on 74 crystals, 83 quadrupole couplings of various elements lay typically 10% from the measured ones, and within 25% four times in five, though small ones can be far off."}, "notes": ["The gradients are for atoms at rest. Vzz is the tensor's principal value of largest size. A coupling is the size of eQVzz/h, for the isotope's tabulated quadrupole moment Q (Stone, IAEA, INDC(NDS)-0833, 2021). A site's number counts its element's sites in the structure's order.", "Our tests had no ²H, and no ¹⁴N in a molecule. Where water or a CH₃, NH₃ or NH₄ group turns, a measured coupling is an average, and can be far smaller.", "The remaining notes are on the crystal's structure and ground state.", "In a crystal of molecules, the gap in r²SCAN+rVV10 was typically 35 to 45% narrower than by G₀W₀ in our tests."], "caution": "Some of these results are doubtful; see the notes after them.", "values": {"sites": {"C1": {"Vzz_1e21_V_per_m2": 3.67, "asymmetry": 0.35}, "C2": {"Vzz_1e21_V_per_m2": 3.63, "asymmetry": 0.35}, "H1": {"Vzz_1e21_V_per_m2": 2.53, "asymmetry": 0.01, "isotope": "2H", "quadrupole_coupling_size_MHz": 0.175, "highest_NQR_line_MHz": 0.132}, "H2": {"Vzz_1e21_V_per_m2": 2.71, "asymmetry": 0.08, "isotope": "2H", "quadrupole_coupling_size_MHz": 0.187, "highest_NQR_line_MHz": 0.144}, "H3": {"Vzz_1e21_V_per_m2": 2.44, "asymmetry": 0.04, "isotope": "2H", "quadrupole_coupling_size_MHz": 0.168, "highest_NQR_line_MHz": 0.128}, "H4": {"Vzz_1e21_V_per_m2": 2.67, "asymmetry": 0.07, "isotope": "2H", "quadrupole_coupling_size_MHz": 0.185, "highest_NQR_line_MHz": 0.142}, "H5": {"Vzz_1e21_V_per_m2": 2.72, "asymmetry": 0.05, "isotope": "2H", "quadrupole_coupling_size_MHz": 0.188, "highest_NQR_line_MHz": 0.143}, "H6": {"Vzz_1e21_V_per_m2": 2.67, "asymmetry": 0.05, "isotope": "2H", "quadrupole_coupling_size_MHz": 0.185, "highest_NQR_line_MHz": 0.141}, "O1": {"Vzz_1e21_V_per_m2": 21.5, "asymmetry": 0.78, "isotope": "17O", "quadrupole_coupling_size_MHz": 13.3, "highest_NQR_line_MHz": 3.65}, "O2": {"Vzz_1e21_V_per_m2": 21.2, "asymmetry": 0.91, "isotope": "17O", "quadrupole_coupling_size_MHz": 13.1, "highest_NQR_line_MHz": 3.52}, "O3": {"Vzz_1e21_V_per_m2": 21.7, "asymmetry": 0.72, "isotope": "17O", "quadrupole_coupling_size_MHz": 13.4, "highest_NQR_line_MHz": 3.72}, "N1": {"Vzz_1e21_V_per_m2": 0.28, "asymmetry": 0.64, "Vzz_axis": "at 81° to its shortest bond (to O)", "isotope": "14N", "quadrupole_coupling_size_MHz": 0.139, "highest_NQR_line_MHz": 0.127}, "N2": {"Vzz_1e21_V_per_m2": -2.6, "asymmetry": 0.91, "Vzz_axis": "at 35° to the line to its nearest atom, an H", "isotope": "14N", "quadrupole_coupling_size_MHz": 1.28, "highest_NQR_line_MHz": 1.25}}}, "structure": {"cell": {"a": 14.353, "b": 5.811, "c": 11.765, "beta": 118.67}, "sites": [["C", "8f", 0.1677, 0.1847, 0.3733], ["C", "8f", 0.2413, 0.1636, 0.6103], ["H", "8f", 0.0837, 0.1055, 0.4683], ["H", "8f", 0.0962, 0.2312, 0.2851], ["H", "8f", 0.1222, 0.3841, 0.4833], ["H", "8f", 0.1841, 0.0025, 0.3692], ["H", "8f", 0.2207, 0.1966, 0.6866], ["H", "8f", 0.2399, 0.5181, 0.3895], ["O", "8f", 0.028, 0.0888, 0.6268], ["O", "8f", 0.0462, 0.46, 0.643], ["O", "8f", 0.1115, 0.3084, 0.9575], ["N", "8f", 0.0119, 0.7131, 0.3951], ["N", "8f", 0.1461, 0.2146, 0.4842]], "relaxed_in": "r²SCAN+rVV10", "starting_structure": "a measured one from the Crystallography Open Database"}, "ground_state": {"method": "r²SCAN+rVV10", "program": "dft", "energy_above_hull_meV_per_atom": 434, "magnetic_order": "none"}, "notes_on_the_results": {"notes": ["By Löwdin's projections, N1's p orbital along the axis of Vzz holds 0.98 electrons, and the two across it 1.07 each on average; N2's p orbital along the axis of Vzz holds 1.42 electrons, and the two across it 1.27 each on average. These counts move charge from anions to cations, so they compare only between sites with like neighbours, and to about 0.03 electron. In our tests an imbalance of under 0.2 electron followed the gradient poorly.", "Where the asymmetry is near 1, Vzz's sign and axis say little.", "The remaining notes are on the crystal's structure and ground state.", "Its volume ends 7% smaller than in the measured structure from which it began. The calculation leaves out thermal and zero-point expansion."]}, "run_times": {"this_property": ["r²SCAN+rVV10 single point with electric field gradients (52 atoms, 108 k-points): 16 s on 16 vCPUs (AMD EPYC).", "r²SCAN+rVV10 single point (52 atoms, 108 k-points): 15 s on 16 vCPUs (AMD EPYC).", "Together these used 8.3 vCPU-minutes."]}}